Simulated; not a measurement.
{"fragment": "C", "formula": "C", "covered_by": "Si*, 14 in the cell, or 13.4 a nm²", "face": "δ-Ni₂Si(100)", "about": "Part of a network of reactions for the thermal atomic layer deposition of Ni2Si on itself. The slab was cut from the crystal at rev-vdW-DF2's lattice (a = 5.016, b = 3.715, c = 7.040 Å), and is 6.9 Å thick, with its lowest 44% of atoms held and Ni outermost. In rev-vdW-DF2 it had the lowest surface energy, by only 1 to 3%, of 57 endings of 9 low-index faces that aren't polar, each in its smallest cell, at chemical potentials midway between those of the film's equilibria with its two neighbouring solids. In rev-vdW-DF2's tests of this slab with Cl, CO and an adatom, a finer k-mesh than the energies' moved an energy of adsorption by up to 0.007 eV (0.5%), a wider cell (where the site was the same) by 0.009 eV (0.7%), and more held layers by 0.07 eV (5.0%), where the percentages are of those energies' mean size. The film is taken to be this form of the crystal, though it may grow in another, or be amorphous.", "method": "Plane-wave PAW DFT in our DFT code. rev-vdW-DF2 made the structures and vibrations, from starts that learned potentials proposed, and r²SCAN+rVV10, optB88-vdW and RPBE are single points on those structures. optB88-vdW is close kin to rev-vdW-DF2, so their agreement shows little. RPBE has no dispersion, so it binds large fragments too weakly, to the slab and to each other. A star marks what is adsorbed. Energies are electronic, with no zero-point energy unless they say so. PET-MAD ran with D3 dispersion. The slab is Ni48Si24, with its lowest 32 atoms held, in a cell of 1.05 nm² by 22.5 Å, with a dipole correction. Its k-mesh is 2×2 shifted for structures and 3×3 for energies, which are extrapolated from a Gaussian smearing of 0.2 eV. Each energy had a search for lower electronic states. rev-vdW-DF2's also tested for a magnet, and the other methods have spin only where it found one. In a bond or a structure the slab's atoms are marked (s) and the layer's (l), and z is from the slab's highest atom under the layer alone. Atoms count as bonded within 1.22 times the sum of their covalent radii plus 0.1 Å, and hollows of different stacking aren't told apart. Wavenumbers are with the slab held still, so by the reduced mass the stretch of a bond to one of its atoms is too low, by up to about half where that atom is much the lighter. The layer is held still too, so the stretch of a heavy atom's bond to one of its light atoms can be several times too low. The layer serves as the surface. Its atoms stay near their places in the lowest arrangement found in which all touch the slab, and none of the slab's moves by over about 1.8 Å. Each energy is taken against that layer alone. Whatever the equation names is added to the whole layer. Whether such a layer would form, or last at a process's temperature, isn't tested here.", "the_layer_alone_in_rev-vdW-DF2": {"copies_by_their_bonds": {"Si to 2 Ni": 4, "Si to 3 Ni and 2 Si": 4, "Si to 2 Ni and 1 Si": 2, "Si to 3 Ni and 1 Si": 2, "Si to 1 Ni": 2}, "contacts_of_bonding_length_between_copies": {"Si–Si": 18}}, "known_errors": ["Against 9 binding energies of H, O and small molecules on Ru, Rh and Ir, derived from measurements, the mean absolute error was 0.33 eV (29% of the mean size) in rev-vdW-DF2, 0.49 (43%) in r²SCAN+rVV10, 0.33 (29%) in optB88-vdW and 0.29 (25%) in RPBE. In rev-vdW-DF2, all of them were too strong. RPBE's error is mostly that of NH₃ and two alkanes, which it binds too weakly or not at all. In rev-vdW-DF2, 7 differences between them of over 0.2 eV (0.61 on average) were 25% off, and 100% had the right sign. So rev-vdW-DF2 missed our pass mark (0.2 eV and 25%, with differences under 50% off and 85% right in sign). Trends between faces are barely tested. No measured case had a halogen, a precursor or a large ligand, or was on Mo or a compound.", "That check is of clean faces. Among spectators only two values were checked, water's binding among O on Ru and CO's barrier to burning among O on Rh (with 0.44 of a layer, against the measured 0.5), and the mean absolute error was 0.18 eV (20% of the mean size) in rev-vdW-DF2, 0.33 (37%) in r²SCAN+rVV10, 0.18 (21%) in optB88-vdW and 0.27 (30%) in RPBE. These are too few for a pass.", "A lower arrangement may exist. A fragment that is no step's reactant has seldom had such a start.", "Of 161 random states and tops on covered faces, a search twice as long from another seed found one lower by over 0.1 eV for 29 (18%), by 1.12 eV at most, and only a higher one for 25. It found one for 1 of the 2 that had none.", "In 14 random cases with no spin in the narrower cells, VASP's r²SCAN+rVV10 gave the saddles' heights over their two ends within 0.008 eV of this program's on average (1.0% of their mean size), and 0.04 eV at worst."], "search": "The learned potential PET-MAD relaxed 32 starts. Another learned potential relaxed the lowest again, with more starts. DFT relaxed 3 of the proposed structures.", "reaction": "CH4(g) → C* + 2 H2(g)", "its_energy_eV": {"covered": {"rev-vdW-DF2": 1.91, "r²SCAN+rVV10": 1.91, "optB88-vdW": 1.9, "RPBE": 2.24, "range": "0.34 eV, 17% of their mean size (0.01 eV without RPBE)", "signs": "agree"}, "clean": {"rev-vdW-DF2": 2.48, "r²SCAN+rVV10": 2.55, "optB88-vdW": 2.58, "RPBE": 2.81}}, "rise_from_the_clean_face_eV": {"rev-vdW-DF2": -0.57, "r²SCAN+rVV10": -0.64, "optB88-vdW": -0.68, "RPBE": -0.57, "range": "0.11 eV, 18% of their mean size (0.11 eV without RPBE)", "signs": "agree"}, "in_rev-vdW-DF2": {"bonded": "C to 3 Si", "bonded_on_the_clean_face": "C to 3 Ni and 1 Si", "bonds_to_the_slab_Å": {"C1–Si(l)": [1.79, 1.83, 1.85]}, "bader_charge_e": -2.36, "work_function_eV": {"the_layer_alone": 4.92, "with_it": 4.91}, "wavenumbers_cm-1": "462 612 752", "structure_Å": "C1 0.00 0.00 1.90; Si(l) 0.44 -1.68 1.44; Si(l) 0.95 0.80 0.53; Si(l) -1.69 0.62 1.54"}, "run_times": ["a search for a fragment's layers with the learned potential PET-MAD (97 atoms): 3,870 s on 16 vCPUs (AMD EPYC).", "anneals by molecular dynamics, and relaxations with a learned potential, and not DFT (86 atoms): 100 s on one shared H100.", "relaxations with a learned potential, and not DFT, 2 runs (86 to 87 atoms): 1 to 8 s each on one shared H100.", "rev-vdW-DF2 relaxation of a slab in our DFT code, 8 runs (86 to 87 atoms): 56 to 192 s each on 16 vCPUs (AMD EPYC, Intel Xeon).", "rev-vdW-DF2 single point on a slab in our DFT code, with a search for lower electronic states, 3 runs (86 to 87 atoms): 22 to 291 s each on 16 vCPUs (AMD EPYC).", "a search for a fragment's poses with the learned potential PET-MAD (87 atoms): 173 s on 16 vCPUs (Intel Xeon).", "r²SCAN+rVV10 single point on a slab in our DFT code, with a search for lower electronic states, 2 runs (86 to 87 atoms): 149 to 288 s each on 16 vCPUs (AMD EPYC, Intel Xeon).", "optB88-vdW single point on a slab in our DFT code, with a search for lower electronic states, 2 runs (86 to 87 atoms): 45 to 55 s each on 16 vCPUs (AMD EPYC).", "RPBE single point on a slab in our DFT code, with a search for lower electronic states, 2 runs (86 to 87 atoms): 43 to 49 s each on 16 vCPUs (AMD EPYC, Intel Xeon).", "rev-vdW-DF2 force constants of an adsorbate by finite differences in our DFT code (87 atoms): 301 s on 16 vCPUs (Intel Xeon)."]}